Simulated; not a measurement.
{"formula": "CrNi", "space_group": "P4/mmm", "property": "relaxed structure and formation energy", "method": {"name": "r²SCAN", "program": "dft", "known_error": "On magnetic metals in our tests, it missed measured formation enthalpies by 0.08 eV per atom and volumes by 2% on average. Its competing phases and elements may have used any of our builds. Put on one zero, their energies agreed within 0.13 meV per atom in nine of ten, but about one magnetic run in fifty ended in another state."}, "notes": ["A learned potential took the relaxation's first steps, and DFT finished it. No distortion of lower symmetry was looked for, except any that an order of spins or orbitals brings, so the crystal may be unstable against one.", "The hull is built from a list of measured and predicted phases of these elements, in the same method. Most of those were relaxed by a learned potential and then loosely by DFT, which in a few left the potential's cell as it was.", "In our tests the cohesive energies of 22 transition metals missed by 0.4 eV per atom on average, and a compound carries its elements' errors in proportion.", "The states at the Fermi level are averaged over about 0.1 eV.", "The formation energy is relative to antiferromagnetic bcc Cr and ferromagnetic fcc Ni.", "r²SCAN puts the magnetic metals Cr, Fe and Co too low in energy beside many of their compounds, so one that has been made can seem unstable, most of all where that element is among its competing phases. In our tests, the formation energies of CoSb, Co₂P, Zr₂Co, HfCo₂, FeGe, FeSi and Cr₃Si lay about 0.1 to 0.2 eV per atom above measured ones, but those of Pt's alloys with Cr or Fe (CrPt₃, FePt, FePt₃ and Fe₃Pt) lay about as far below.", "r²SCAN can give a metal moments that are too large, or that the real one lacks, and can choose the wrong order.", "r²SCAN's large moments on Cr made several metals' volumes over 5% too large in our tests."], "values": {"formation_energy_eV_per_atom": 0.003, "energy_above_hull_meV_per_atom": 3, "cohesive_energy_eV_per_atom": 4.07, "band_gap_eV": 0.0, "states_at_fermi_level_per_eV_per_atom": 0.8, "unenhanced_sommerfeld_coefficient_mJ_per_K2_per_mol_of_atoms": 1.88, "density_g_per_cm3": 7.89, "volume_Å3_per_atom": 11.65, "magnetic_order": "ferrimagnetic", "kind_of_order_is_decided_in_this_method": true, "net_moment_μB_per_formula_unit": 0.19, "dimensions_of_bonding": 3, "is_polar": false, "nearest_neighbours_Å": {"Cr–Cr": 2.52, "Ni–Ni": 2.52}, "neighbours": {"Cr": "4 Cr at 2.52 Å and 8 Ni at 2.56 Å [cuboctahedron]", "Ni": "4 Ni at 2.52 Å and 8 Cr at 2.56 Å [cuboctahedron]"}, "lowest_mixture_of_other_formulas": [{"formula": "Cr", "share_of_atoms": 0.5}, {"formula": "Ni", "share_of_atoms": 0.5}], "energy_above_that_mixture_meV_per_atom": 3}, "structure": {"cell": {"a": 2.515, "c": 3.683}, "sites": [["Cr", "1a", 0, 0, 0], ["Ni", "1d", 0.5, 0.5, 0.5]], "relaxed_in": "r²SCAN", "before_relaxation": {"source": "a calculated one from the Open Quantum Materials Database", "space_group": "P4/mmm", "cell": {"a": 2.423, "c": 3.748}, "sites": [["Cr", "1a", 0, 0, 0], ["Ni", "1d", 0.5, 0.5, 0.5]]}}, "notes_on_the_results": {"notes": ["Another structure of this formula, one from Alexandria in space group Pmma, lies 37 meV per atom above the crystal."]}, "run_times": {"relaxation_and_ground_state": ["The learned potential PET-OMat, first guess at the structure, which DFT may not use (2 atoms): 9 s on 4 vCPUs (AMD EPYC).", "r²SCAN single point, 31 runs: from 6 s (2 atoms, 384 k-points, spin-polarised) to 23 s (4 atoms, 1,568 k-points, spin-polarised, light settings) on 4 vCPUs (AMD EPYC), summing to 6.9 min.", "r²SCAN single point, 6 runs (spin-polarised): from 10 s (8 atoms, 10×10×10 k-mesh, light settings) to 28 s (8 atoms, 2,744 k-points) on 16 vCPUs (AMD EPYC), summing to 97 s.", "r²SCAN relaxation, 3 runs (2 atoms, spin-polarised): from 20 s (4,046 k-points, 5 steps) to 29 s (3,600 k-points, 7 steps) on 4 vCPUs (AMD EPYC), summing to 71 s.", "r²SCAN relaxation, 5 runs (spin-polarised): from 11 s (2 atoms, 9,386 k-points, 4 steps) to 30 s (4 atoms, 4,394 k-points, 7 steps) on 16 vCPUs (AMD EPYC), summing to 83 s.", "r²SCAN single point, 3 runs (2 atoms, spin-polarised, light settings): from 18 s (2,916 k-points) to 52 s (3,042 k-points) on 4 vCPUs (AMD EPYC), summing to 92 s.", "r²SCAN single point with band energies (4 atoms, 4,394 k-points, bands at 397 k-points, spin-polarised): 11 s on 16 vCPUs (AMD EPYC).", "Together these used 90 vCPU-minutes."]}}